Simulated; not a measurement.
{"series": "Responses to fields and strains: ZrO2 with 2 X on cation sites and 1 anion vacancy, in a cell of 32 formula units, as a (111) film at +2% strain", "what_changes": "the element X", "about": "These values are gathered from the members' own records, and the series may have further members that aren't given here. A pair of members is compared in the methods that have both. The methods disagree on it if two put it in opposite orders, each by more than any stated margin, and it's otherwise too close to tell if one is within that margin. Signs are counted likewise. A percentage is null where the mean size is within the margin. Agreement between methods doesn't show that they're right.", "quantities": [{"quantity": "the polar phase's static permittivity normal to the film", "methods_and_checks": ["DFT, for one domain at 0 K, from structures that the learned potential PET-MAD proposed. Each functional has its own relaxations. Against measurements, the static permittivity of stress-free cells in r²SCAN+rVV10 had errors of −31 to +145% (8 values) in HfO2 and its alloys and −11 to +27% (6 values) in ZrO2 and its alloys."], "members": [{"member": "Al", "note": "In r²SCAN+rVV10 the polar cell lies 25% of the way from the pure phase to the tetragonal phase, so its piezoelectric constants can be far from an undistorted one's.", "r²SCAN+rVV10": 30.6, "r²SCAN": 28.9, "PBEsol": 32.7, "LDA": 31.5}, {"member": "Y", "r²SCAN+rVV10": 28.1, "r²SCAN": 29.3, "PBEsol": 29.7, "LDA": 27.8}, {"member": "La", "r²SCAN+rVV10": 29.6, "r²SCAN": 31.0, "PBEsol": 31.3, "LDA": 29.1}, {"member": "Gd", "r²SCAN+rVV10": 30.6, "r²SCAN": 31.2, "PBEsol": 31.5, "LDA": 32.4}, {"member": "Ga", "note": "In r²SCAN the polar cell lies 27% of the way from the pure phase to the tetragonal phase, so its piezoelectric constants can be far from an undistorted one's.", "r²SCAN+rVV10": 33.5, "r²SCAN": 34.4, "PBEsol": 36.0, "LDA": 34.1}, {"member": "Sc", "r²SCAN+rVV10": 27.4, "r²SCAN": 28.4, "PBEsol": 28.9, "LDA": 27.5}, {"member": "In", "r²SCAN+rVV10": 26.7, "r²SCAN": 27.9, "PBEsol": 27.7, "LDA": 26.1}, {"member": "Nd", "r²SCAN+rVV10": 28.9, "r²SCAN": 30.3, "PBEsol": 30.5, "LDA": 28.3}, {"member": "Er", "r²SCAN+rVV10": 28.1, "r²SCAN": 29.3, "PBEsol": 29.7, "LDA": 27.9}, {"member": "Lu", "r²SCAN+rVV10": 27.8, "r²SCAN": 28.8, "PBEsol": 29.3, "LDA": 27.7}], "agreement": {"margin": 0.3, "all methods": {"on_each_member's_sign": {"agree": 10, "disagree": 0}, "on_each_pair's_order": {"agree": 33, "disagree": 5, "too_close_to_tell": 7}}, "r²SCAN against r²SCAN+rVV10": {"on_each_member's_sign": {"agree": 10, "disagree": 0}, "on_each_pair's_order": {"agree": 35, "disagree": 4, "too_close_to_tell": 6}, "mean_difference": 0.82, "mean_absolute_difference_as_percent_of_the_mean_size": 4.0, "mean_absolute_difference_in_changes_between_members_as_percent_of_their_mean_size": 34.8}, "PBEsol against r²SCAN+rVV10": {"on_each_member's_sign": {"agree": 10, "disagree": 0}, "on_each_pair's_order": {"agree": 40, "disagree": 0, "too_close_to_tell": 5}, "mean_difference": 1.6, "mean_absolute_difference_as_percent_of_the_mean_size": 5.5, "mean_absolute_difference_in_changes_between_members_as_percent_of_their_mean_size": 22.7}, "LDA against r²SCAN+rVV10": {"on_each_member's_sign": {"agree": 10, "disagree": 0}, "on_each_pair's_order": {"agree": 39, "disagree": 0, "too_close_to_tell": 6}, "mean_difference": 0.11, "mean_absolute_difference_as_percent_of_the_mean_size": 2.0, "mean_absolute_difference_in_changes_between_members_as_percent_of_their_mean_size": 37.8}}}, {"quantity": "the polar phase's e33, in C/m²", "methods_and_checks": ["DFT, for one domain at 0 K, from structures that the learned potential PET-MAD proposed. Each functional has its own relaxations. Signs are for an axis along the polarisation, as counted from the fluorite structure. This quantity wasn't checked against measurements in HfO2 or ZrO2."], "members": [{"member": "Al", "note": "In r²SCAN+rVV10 the polar cell lies 25% of the way from the pure phase to the tetragonal phase, so its piezoelectric constants can be far from an undistorted one's.", "r²SCAN+rVV10": -1.4, "r²SCAN": -1.18, "PBEsol": -1.92, "LDA": -1.42}, {"member": "Y", "r²SCAN+rVV10": -1.44, "r²SCAN": -1.43, "PBEsol": -1.32, "LDA": -1.34}, {"member": "La", "r²SCAN+rVV10": -1.74, "r²SCAN": -1.83, "PBEsol": -1.69, "LDA": -1.7}, {"member": "Gd", "r²SCAN+rVV10": -0.73, "r²SCAN": -0.78, "PBEsol": -0.67, "LDA": -0.23}, {"member": "Ga", "note": "In r²SCAN the polar cell lies 27% of the way from the pure phase to the tetragonal phase, so its piezoelectric constants can be far from an undistorted one's.", "r²SCAN+rVV10": -1.38, "r²SCAN": -1.7, "PBEsol": -1.48, "LDA": -1.29}, {"member": "Sc", "r²SCAN+rVV10": -1.33, "r²SCAN": -1.35, "PBEsol": -1.29, "LDA": -1.31}, {"member": "In", "r²SCAN+rVV10": -1.41, "r²SCAN": -1.42, "PBEsol": -1.35, "LDA": -1.4}, {"member": "Nd", "r²SCAN+rVV10": -1.83, "r²SCAN": -1.84, "PBEsol": -1.71, "LDA": -1.73}, {"member": "Er", "r²SCAN+rVV10": -1.39, "r²SCAN": -1.39, "PBEsol": -1.28, "LDA": -1.28}, {"member": "Lu", "r²SCAN+rVV10": -1.27, "r²SCAN": -1.27, "PBEsol": -1.2, "LDA": -1.18}], "agreement": {"margin": 0.015, "all methods": {"on_each_member's_sign": {"agree": 10, "disagree": 0}, "on_each_pair's_order": {"agree": 30, "disagree": 13, "too_close_to_tell": 2}}, "r²SCAN against r²SCAN+rVV10": {"on_each_member's_sign": {"agree": 10, "disagree": 0}, "on_each_pair's_order": {"agree": 35, "disagree": 5, "too_close_to_tell": 5}, "mean_difference": -0.027, "mean_absolute_difference_as_percent_of_the_mean_size": 5.2, "mean_absolute_difference_in_changes_between_members_as_percent_of_their_mean_size": 42.4}, "PBEsol against r²SCAN+rVV10": {"on_each_member's_sign": {"agree": 10, "disagree": 0}, "on_each_pair's_order": {"agree": 35, "disagree": 6, "too_close_to_tell": 4}, "mean_difference": 0.001, "mean_absolute_difference_as_percent_of_the_mean_size": 9.0, "mean_absolute_difference_in_changes_between_members_as_percent_of_their_mean_size": 55.7}, "LDA against r²SCAN+rVV10": {"on_each_member's_sign": {"agree": 10, "disagree": 0}, "on_each_pair's_order": {"agree": 38, "disagree": 4, "too_close_to_tell": 3}, "mean_difference": 0.104, "mean_absolute_difference_as_percent_of_the_mean_size": 7.8, "mean_absolute_difference_in_changes_between_members_as_percent_of_their_mean_size": 43.1}}}, {"quantity": "the polar phase's d33 with its plane clamped, in pm/V", "methods_and_checks": ["DFT, for one domain at 0 K, from structures that the learned potential PET-MAD proposed. Each functional has its own relaxations. Signs are for an axis along the polarisation, as counted from the fluorite structure. This quantity wasn't checked against measurements in HfO2 or ZrO2."], "members": [{"member": "Al", "note": "In r²SCAN+rVV10 the polar cell lies 25% of the way from the pure phase to the tetragonal phase, so its piezoelectric constants can be far from an undistorted one's.", "r²SCAN+rVV10": 1.6, "r²SCAN": 1.54, "PBEsol": 3.13, "LDA": 2.34}, {"member": "Y", "r²SCAN+rVV10": 0.95, "r²SCAN": 1.05, "PBEsol": 1.57, "LDA": 1.78}, {"member": "La", "r²SCAN+rVV10": -1.47, "r²SCAN": -1.03, "PBEsol": -0.4, "LDA": -0.08}, {"member": "Gd", "r²SCAN+rVV10": 2.95, "r²SCAN": 2.6, "PBEsol": 3.19, "LDA": 7.03}, {"member": "Ga", "note": "In r²SCAN the polar cell lies 27% of the way from the pure phase to the tetragonal phase, so its piezoelectric constants can be far from an undistorted one's.", "r²SCAN+rVV10": 2.51, "r²SCAN": 3.33, "PBEsol": 3.19, "LDA": 3.86}, {"member": "Sc", "r²SCAN+rVV10": 1.16, "r²SCAN": 1.23, "PBEsol": 1.52, "LDA": 2.01}, {"member": "In", "r²SCAN+rVV10": 0.28, "r²SCAN": 0.27, "PBEsol": 0.19, "LDA": 0.87}, {"member": "Nd", "r²SCAN+rVV10": -0.91, "r²SCAN": -0.52, "PBEsol": 0.06, "LDA": 0.29}, {"member": "Er", "r²SCAN+rVV10": 1.15, "r²SCAN": 1.24, "PBEsol": 1.75, "LDA": 2.05}, {"member": "Lu", "r²SCAN+rVV10": 1.44, "r²SCAN": 1.43, "PBEsol": 1.84, "LDA": 2.44}], "agreement": {"margin": 0.05, "all methods": {"on_each_member's_sign": {"agree": 9, "disagree": 1}, "on_each_pair's_order": {"agree": 41, "disagree": 2, "too_close_to_tell": 2}}, "r²SCAN against r²SCAN+rVV10": {"on_each_member's_sign": {"agree": 10, "disagree": 0}, "on_each_pair's_order": {"agree": 43, "disagree": 1, "too_close_to_tell": 1}, "mean_difference": 0.148, "mean_absolute_difference_as_percent_of_the_mean_size": 16.2, "mean_absolute_difference_in_changes_between_members_as_percent_of_their_mean_size": 22.8}, "PBEsol against r²SCAN+rVV10": {"on_each_member's_sign": {"agree": 9, "disagree": 1}, "on_each_pair's_order": {"agree": 42, "disagree": 0, "too_close_to_tell": 3}, "mean_difference": 0.638, "mean_absolute_difference_as_percent_of_the_mean_size": 45.5, "mean_absolute_difference_in_changes_between_members_as_percent_of_their_mean_size": 33.8}, "LDA against r²SCAN+rVV10": {"on_each_member's_sign": {"agree": 9, "disagree": 1}, "on_each_pair's_order": {"agree": 43, "disagree": 1, "too_close_to_tell": 1}, "mean_difference": 1.29, "mean_absolute_difference_as_percent_of_the_mean_size": 89.7, "mean_absolute_difference_in_changes_between_members_as_percent_of_their_mean_size": 55.3}}}, {"quantity": "the tetragonal phase's static permittivity normal to the film, with its fourfold axis at about 55° to the film's normal", "methods_and_checks": ["DFT, for one domain at 0 K, from structures that the learned potential PET-MAD proposed. Each functional has its own relaxations. Against measurements, the static permittivity of stress-free cells in r²SCAN+rVV10 had errors of −31 to +145% (8 values) in HfO2 and its alloys and −11 to +27% (6 values) in ZrO2 and its alloys."], "members": [{"member": "Al", "note": "In every method the tetragonal cell has distorted with the cell's own period, and only 53 to 69% of the Hf and Zr that could have eight bonds keep them. That can halve its permittivity.", "r²SCAN+rVV10": 31.1, "r²SCAN": 32.5, "PBEsol": 33.2, "LDA": 30.5}, {"member": "Y", "note": "In r²SCAN+rVV10, r²SCAN and PBEsol the tetragonal cell has distorted with the cell's own period, and only 34 to 57% of the Hf and Zr that could have eight bonds keep them. That can halve its permittivity. The other methods are in a less distorted form.", "r²SCAN+rVV10": 27.4, "r²SCAN": 41.3, "PBEsol": 29.0, "LDA": 27.0}, {"member": "La", "note": "In every method the tetragonal cell has distorted with the cell's own period, and only 30 to 42% of the Hf and Zr that could have eight bonds keep them. That can halve its permittivity.", "r²SCAN+rVV10": 29.0, "r²SCAN": 29.4, "PBEsol": 29.9, "LDA": 27.9}, {"member": "Gd", "note": "In every method the tetragonal cell has distorted with the cell's own period, and only 50 to 65% of the Hf and Zr that could have eight bonds keep them. That can halve its permittivity.", "r²SCAN+rVV10": 28.1, "r²SCAN": 29.1, "PBEsol": 29.8, "LDA": 27.2}, {"member": "Ga", "note": "In every method the tetragonal cell has distorted with the cell's own period, and only 53 to 69% of the Hf and Zr that could have eight bonds keep them. That can halve its permittivity. The tetragonal phase's ions don't respond linearly to fields of ±1 MV/cm in r²SCAN+rVV10, so its linear values may hold only for much smaller ones.", "r²SCAN+rVV10": 35.8, "r²SCAN": 34.8, "PBEsol": 36.0, "LDA": 33.1}, {"member": "Sc", "note": "In every method the tetragonal cell has distorted with the cell's own period, and only 46 to 69% of the Hf and Zr that could have eight bonds keep them. That can halve its permittivity.", "r²SCAN+rVV10": 27.6, "r²SCAN": 27.6, "PBEsol": 28.3, "LDA": 27.8}, {"member": "In", "note": "In every method the tetragonal cell has distorted with the cell's own period, and only 53% of the Hf and Zr that could have eight bonds keep them. That can halve its permittivity.", "r²SCAN+rVV10": 27.2, "r²SCAN": 27.3, "PBEsol": 28.3, "LDA": 27.6}, {"member": "Nd", "note": "In every method the tetragonal cell has distorted with the cell's own period, and only 27 to 61% of the Hf and Zr that could have eight bonds keep them. That can halve its permittivity. The tetragonal phase's ions don't respond linearly to fields of ±1 MV/cm in r²SCAN+rVV10, so its linear values may hold only for much smaller ones.", "r²SCAN+rVV10": 36.8, "r²SCAN": 29.2, "PBEsol": 29.0, "LDA": 29.5}, {"member": "Er", "note": "In every method the tetragonal cell has distorted with the cell's own period, and only 50 to 57% of the Hf and Zr that could have eight bonds keep them. That can halve its permittivity.", "r²SCAN+rVV10": 27.2, "r²SCAN": 28.3, "PBEsol": 28.5, "LDA": 26.3}, {"member": "Lu", "note": "In r²SCAN+rVV10, r²SCAN and PBEsol the tetragonal cell has distorted with the cell's own period, and only 38 to 69% of the Hf and Zr that could have eight bonds keep them. That can halve its permittivity. The other methods are in a less distorted form.", "r²SCAN+rVV10": 27.8, "r²SCAN": 30.6, "PBEsol": 28.9, "LDA": 27.2}], "agreement": {"margin": 0.3, "all methods": {"on_each_member's_sign": {"agree": 10, "disagree": 0}, "on_each_pair's_order": {"agree": 19, "disagree": 21, "too_close_to_tell": 5}}, "r²SCAN against r²SCAN+rVV10": {"on_each_member's_sign": {"agree": 10, "disagree": 0}, "on_each_pair's_order": {"agree": 24, "disagree": 11, "too_close_to_tell": 10}, "mean_difference": 1.21, "mean_absolute_difference_as_percent_of_the_mean_size": 9.8, "mean_absolute_difference_in_changes_between_members_as_percent_of_their_mean_size": 136.0}, "PBEsol against r²SCAN+rVV10": {"on_each_member's_sign": {"agree": 10, "disagree": 0}, "on_each_pair's_order": {"agree": 29, "disagree": 4, "too_close_to_tell": 12}, "mean_difference": 0.29, "mean_absolute_difference_as_percent_of_the_mean_size": 6.2, "mean_absolute_difference_in_changes_between_members_as_percent_of_their_mean_size": 62.1}, "LDA against r²SCAN+rVV10": {"on_each_member's_sign": {"agree": 10, "disagree": 0}, "on_each_pair's_order": {"agree": 29, "disagree": 5, "too_close_to_tell": 11}, "mean_difference": -1.39, "mean_absolute_difference_as_percent_of_the_mean_size": 5.1, "mean_absolute_difference_in_changes_between_members_as_percent_of_their_mean_size": 55.6}}}, {"quantity": "the monoclinic phase's static permittivity normal to the film, with its long axis (when stress-free) at about 55° to the film's normal, its twofold axis at about 55° to the film's normal and the normal within its obtuse angle", "methods_and_checks": ["DFT, for one domain at 0 K, from structures that the learned potential PET-MAD proposed. Each functional has its own relaxations. Against measurements, the static permittivity of stress-free cells in r²SCAN+rVV10 had errors of −31 to +145% (8 values) in HfO2 and its alloys and −11 to +27% (6 values) in ZrO2 and its alloys."], "members": [{"member": "Al", "r²SCAN+rVV10": 21.0, "r²SCAN": 20.9, "PBEsol": 21.8, "LDA": 20.6}, {"member": "Y", "r²SCAN+rVV10": 21.3, "r²SCAN": 21.7, "PBEsol": 22.1, "LDA": 20.7}, {"member": "La", "r²SCAN+rVV10": 22.6, "r²SCAN": 23.0, "PBEsol": 23.3, "LDA": 21.8}, {"member": "Gd", "r²SCAN+rVV10": 21.5, "r²SCAN": 21.9, "PBEsol": 22.3, "LDA": 20.9}, {"member": "Ga", "r²SCAN+rVV10": 40.9, "r²SCAN": 22.9, "PBEsol": 23.7, "LDA": 21.9}, {"member": "Sc", "r²SCAN+rVV10": 21.7, "r²SCAN": 22.0, "PBEsol": 22.4, "LDA": 21.0}, {"member": "In", "r²SCAN+rVV10": 21.4, "r²SCAN": 21.7, "PBEsol": 22.2, "LDA": 20.9}, {"member": "Nd", "r²SCAN+rVV10": 22.1, "r²SCAN": 22.5, "PBEsol": 22.8, "LDA": 21.3}, {"member": "Er", "r²SCAN+rVV10": 21.3, "r²SCAN": 21.6, "PBEsol": 22.0, "LDA": 20.7}, {"member": "Lu", "r²SCAN+rVV10": 21.2, "r²SCAN": 21.5, "PBEsol": 21.9, "LDA": 20.6}], "agreement": {"margin": 0.2, "all methods": {"on_each_member's_sign": {"agree": 10, "disagree": 0}, "on_each_pair's_order": {"agree": 30, "disagree": 0, "too_close_to_tell": 15}}, "r²SCAN against r²SCAN+rVV10": {"on_each_member's_sign": {"agree": 10, "disagree": 0}, "on_each_pair's_order": {"agree": 33, "disagree": 0, "too_close_to_tell": 12}, "mean_difference": -1.53, "mean_absolute_difference_as_percent_of_the_mean_size": 8.9, "mean_absolute_difference_in_changes_between_members_as_percent_of_their_mean_size": 87.5}, "PBEsol against r²SCAN+rVV10": {"on_each_member's_sign": {"agree": 10, "disagree": 0}, "on_each_pair's_order": {"agree": 32, "disagree": 0, "too_close_to_tell": 13}, "mean_difference": -1.05, "mean_absolute_difference_as_percent_of_the_mean_size": 10.2, "mean_absolute_difference_in_changes_between_members_as_percent_of_their_mean_size": 84.2}, "LDA against r²SCAN+rVV10": {"on_each_member's_sign": {"agree": 10, "disagree": 0}, "on_each_pair's_order": {"agree": 30, "disagree": 0, "too_close_to_tell": 15}, "mean_difference": -2.46, "mean_absolute_difference_as_percent_of_the_mean_size": 10.5, "mean_absolute_difference_in_changes_between_members_as_percent_of_their_mean_size": 88.0}}}]}